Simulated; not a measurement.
{"formula": "Sc2NbN3", "space_group": "Pnma", "property": "electric field gradients and quadrupole couplings", "method": {"name": "r²SCAN", "program": "dft", "known_error": "In our tests on 74 crystals, 83 quadrupole couplings of various elements lay typically 10% from the measured ones, and within 25% four times in five, though small ones can be far off."}, "notes": ["The gradients are for atoms at rest. Vzz is the tensor's principal value of largest size. A coupling is the size of eQVzz/h, for the isotope's tabulated quadrupole moment Q (Stone, IAEA, INDC(NDS)-0833, 2021). A site's number counts its element's sites in the structure's order."], "caution": "Some of these results are doubtful; see the notes after them.", "values": {"sites": {"Sc1": {"Vzz_1e21_V_per_m2": 0.4, "asymmetry": 0.96, "isotope": "45Sc", "quadrupole_coupling_size_MHz": 2.11, "highest_NQR_line_MHz": 0.408}, "Sc2": {"Vzz_1e21_V_per_m2": -0.6, "asymmetry": 0.91, "isotope": "45Sc", "quadrupole_coupling_size_MHz": 3.2, "highest_NQR_line_MHz": 0.625}, "Nb": {"Vzz_1e21_V_per_m2": -2.2, "asymmetry": 0.81, "Vzz_axis": "towards a neighbouring N", "isotope": "93Nb", "quadrupole_coupling_size_MHz": 17.0, "highest_NQR_line_MHz": 2.68}, "N1": {"Vzz_1e21_V_per_m2": 0.7, "asymmetry": 0.28, "isotope": "14N", "quadrupole_coupling_size_MHz": 0.347, "highest_NQR_line_MHz": 0.285}, "N2": {"Vzz_1e21_V_per_m2": 0.69, "asymmetry": 0.71, "isotope": "14N", "quadrupole_coupling_size_MHz": 0.34, "highest_NQR_line_MHz": 0.315}, "N3": {"Vzz_1e21_V_per_m2": -0.78, "asymmetry": 0.81, "isotope": "14N", "quadrupole_coupling_size_MHz": 0.386, "highest_NQR_line_MHz": 0.367}}}, "structure": {"cell": {"a": 6.283, "b": 4.44, "c": 9.443}, "sites": [["Sc", "4c", 0.1228, 0.25, 0.2483], ["Sc", "4c", 0.1259, 0.25, 0.917], ["Nb", "4c", 0.1245, 0.25, 0.587], ["N", "4c", 0.3703, 0.25, 0.418], ["N", "4c", 0.3741, 0.25, 0.7499], ["N", "4c", 0.3766, 0.25, 0.0836]], "relaxed_in": "r²SCAN", "starting_structure": "a calculated one from the Alexandria database"}, "ground_state": {"method": "r²SCAN", "program": "dft", "energy_above_hull_meV_per_atom": 85, "magnetic_order": "none"}, "notes_on_the_results": {"notes": ["By Löwdin's projections, Nb's d orbitals hold 3.78 electrons, and dxy + dx²−y² − (dxz + dyz)/2 − dz² is −0.02, with z along the axis of Vzz. These counts move charge from anions to cations, so they compare only between sites with like neighbours, and to about 0.03 electron. A positive imbalance makes Vzz more positive, but uneven p orbitals, which aren't counted, often outweigh it.", "At Sc1, Sc2, N1, N2 and N3, a coarser mesh of k-points may change the gradient by up to a quarter, or by 0.04 × 10²¹ V/m² where it is small.", "Where the asymmetry is near 1, Vzz's sign and axis say little."]}, "run_times": {"this_property": ["r²SCAN single point with electric field gradients, 2 runs (24 atoms): 20 s (336 k-points) and 24 s (700 k-points) on 16 vCPUs (Intel Xeon).", "r²SCAN single point (24 atoms, 336 k-points): 27 s on 16 vCPUs (Intel Xeon).", "Together these used 19 vCPU-minutes."]}}